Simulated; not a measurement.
{"formula": "Tb2Mo3Si4", "space_group": "P2_1/c", "property": "Bader charges", "method": {"name": "r²SCAN, with Bader's analysis of the density", "program": "our DFT code", "known_error": "In our tests on ten compounds of lanthanides with 4f in the core, our DFT code's charge on the lanthanide was 0.03 to 0.08 e higher than VASP's, and no other element's differed by more."}, "notes": ["Sites are numbered by element in the order of the structure's list, and are given only where an element's atoms differ by 0.05 e or more.", "A Bader charge is not an oxidation state: in a salt it's usually smaller, and in an alloy it also counts how the atoms share the space.", "Our own script averages the atoms' charges, and gives any maximum of the density on a bond between two like atoms of a non-metal or metalloid to those atoms.", "Electrons between the atoms, as in an electride, count as an atom's unless the density has a maximum there.", "The remaining notes are on the crystal's structure and ground state.", "Tb is calculated as trivalent, with its 4f electrons held in the core, so their moment and levels are left out. Its PAW file is pslibrary's, regenerated with an added f projector that was set by agreement with VASP."], "values": {"mean_charges_e": {"Tb": 1.41, "Mo": 0.21, "Si": -0.86}, "charges_of_unlike_sites_e": {"Mo1": 0.27, "Mo2": 0.17, "Si1": -0.79, "Si2": -0.93}, "mean_basin_volumes_Å3": {"Tb": 15.7, "Mo": 16.7, "Si": 17.5}}, "structure": {"cell": {"a": 6.855, "b": 6.917, "c": 6.747, "beta": 108.9}, "sites": [["Tb", "4e", 0.3091, 0.1695, 0.4376], ["Mo", "2a", 0, 0, 0], ["Mo", "4e", 0.2491, 0.6625, 0.2512], ["Si", "4e", 0.0057, 0.6313, 0.8726], ["Si", "4e", 0.4093, 0.5457, 0.6304]], "relaxed_in": "r²SCAN", "starting_structure": "a calculated one from the Materials Project"}, "ground_state": {"method": "r²SCAN", "program": "our DFT code", "energy_above_hull_meV_per_atom": 0, "magnetic_order_without_4f_moments": "none"}, "run_times": {"this_property": ["Our DFT code, r²SCAN single point with Bader charges (18 atoms, 336 k-points): 29 s on 16 vCPUs (AMD EPYC)."]}}